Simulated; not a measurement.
{"formula": "BaB4Se7", "space_group": "Pmn2_1", "property": "spin–orbit splittings at the band edges", "method": {"name": "r²SCAN with spin–orbit coupling", "program": "dft", "known_error": "In our tests on 11 semiconductors with no atom heavier than tellurium, r²SCAN's split-off energies were typically 5% under the measured ones (in Carrier and Wei, arXiv:cond-mat/0403409), while its gaps are usually too narrow, and its spin splittings have had only one test against measurement (Sakano et al., arXiv:1205.3005)."}, "notes": ["The bands, and so the gap, were made self-consistent with spin–orbit coupling, with no atom moved.", "Coordinates of k are in the reciprocal axes of the conventional cell.", "The remaining notes are on the crystal's structure and ground state.", "The gap in r²SCAN is typically 20 to 30% too narrow, by our tests."], "values": {"r²SCAN_gap_without_the_coupling_eV": 2.57, "r²SCAN_gap_with_the_coupling_eV": 2.47, "valence_top_at": "Γ", "conduction_bottom_at": "near k = (0, 0.16, 0)", "valence_spin_splitting_meV": 0, "valence_spin_splitting_coefficient_α_eV_Å": 0.06, "conduction_spin_splitting_meV": 7}, "structure": {"cell": {"a": 14.147, "b": 5.915, "c": 5.705}, "sites": [["Ba", "2a", 0, 0.1944, 0], ["B", "4b", 0.1241, 0.6718, 0.3965], ["B", "4b", 0.248, 0.1753, 0.4169], ["Se", "2a", 0, 0.8192, 0.5163], ["Se", "4b", 0.1251, 0.3377, 0.495], ["Se", "4b", 0.1255, 0.7111, 0.0368], ["Se", "4b", 0.2414, 0.84, 0.5375]], "relaxed_in": "r²SCAN", "starting_structure": "a calculated one from the Alexandria database"}, "ground_state": {"method": "r²SCAN", "program": "dft", "energy_above_hull_meV_per_atom": 21, "magnetic_order": "none"}, "notes_on_the_results": {"notes": ["Without the coupling, neither edge is a threefold level that lies clear of the other bands, so no split-off energy is given.", "Spins at the valence edge: the band's two branches lie within 1 meV of each other. Near Γ they part by 2αk, with a linear coefficient α of 0.06 eV Å along [1 0 0], under 0.05 along [0 1 0], and next to nothing at right angles to both. The spins turn the opposite way to k as k goes round the point, in Dresselhaus's pattern. Their component along any one axis makes up at most 57% of their squared length, with each direction of k weighted by its splitting squared. Rashba's pattern makes up 0% of the spins' squared length, with the same weights.", "Spins at the conduction edge: the band's two branches lie 6.7 meV apart. The edge lies 0.166 Å⁻¹ from Γ, where time reversal makes them meet, and 19 meV lower than the band there. That is more than the splitting, so the edge has been moved by something else, and no linear coefficient describes it."]}, "run_times": {"this_property": ["r²SCAN+SOC single point with band energies (24 atoms, 18 k-points, with a search for the band edges over many further k-points): 3.0 min on 16 vCPUs (AMD EPYC)."]}}